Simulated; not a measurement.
{"formula": "Mg6ZnFeO8", "space_group": "P4/mmm", "property": "electric field gradients and quadrupole couplings", "method": {"name": "r²SCAN+U (U = 2.5 eV on Fe)", "program": "dft", "known_error": "In our tests on 74 crystals, none a known magnet or with a U, 83 quadrupole couplings lay typically 10% from the measured ones, but small ones can be far off, and in four salts with nearly degenerate d orbitals Fe's Mössbauer splittings were mostly 1.6 to 3 times too large."}, "notes": ["The gradients are for atoms at rest. Vzz is the tensor's principal value of largest size. A coupling is the size of eQVzz/h, for the isotope's tabulated quadrupole moment Q (Stone, IAEA, INDC(NDS)-0833, 2021). A site's number counts its element's sites in the structure's order.", "The gradients are those of the magnetic state, whose order, uneven filling of the orbitals or slight distortion can give a site a gradient or an asymmetry that the structure's symmetry forbids. Where it makes a site's atoms differ, the largest is given. An NQR line leaves out the hyperfine field of that order, which would split it.", "The remaining notes are on the crystal's structure and ground state.", "In our tests on oxides, the gap in r²SCAN with a U missed measured ones by 0.5 eV on average, and was about as often too wide as too narrow.", "r²SCAN+U can choose the wrong magnetic order, or give one to a crystal that really has none."], "caution": "Some of these results are doubtful; see the notes after them.", "values": {"sites": {"Mg1": {"Vzz_1e21_V_per_m2": 0.124, "asymmetry": 0.31, "isotope": "25Mg", "quadrupole_coupling_size_MHz": 0.595, "highest_NQR_line_MHz": 0.175}, "Mg2": {"Vzz_1e21_V_per_m2": -0.43, "asymmetry": 0.06, "isotope": "25Mg", "quadrupole_coupling_size_MHz": 2.09, "highest_NQR_line_MHz": 0.626}, "Mg3": {"Vzz_1e21_V_per_m2": 0.149, "asymmetry": 0.62, "isotope": "25Mg", "quadrupole_coupling_size_MHz": 0.719, "highest_NQR_line_MHz": 0.202}, "Zn": {"Vzz_1e21_V_per_m2": -0.199, "asymmetry": 0.64, "Vzz_axis": "along c (towards a neighbouring O)", "isotope": "67Zn", "quadrupole_coupling_size_MHz": 0.588, "highest_NQR_line_MHz": 0.165}, "Fe": {"Vzz_1e21_V_per_m2": 19.9, "asymmetry": 0.1}, "O1": {"Vzz_1e21_V_per_m2": -3.34, "asymmetry": 0.64, "isotope": "17O", "quadrupole_coupling_size_MHz": 2.07, "highest_NQR_line_MHz": 0.58}, "O2": {"Vzz_1e21_V_per_m2": -0.24, "asymmetry": 0.73, "isotope": "17O", "quadrupole_coupling_size_MHz": 0.148, "highest_NQR_line_MHz": 0.041}, "O3": {"Vzz_1e21_V_per_m2": 1.87, "asymmetry": 0.12, "isotope": "17O", "quadrupole_coupling_size_MHz": 1.16, "highest_NQR_line_MHz": 0.346}, "O4": {"Vzz_1e21_V_per_m2": -0.98, "asymmetry": 0.91, "isotope": "17O", "quadrupole_coupling_size_MHz": 0.604, "highest_NQR_line_MHz": 0.162}}}, "structure": {"cell": {"a": 4.229, "c": 8.487}, "sites": [["Mg", "1a", 0, 0, 0], ["Mg", "1c", 0.5, 0.5, 0], ["Mg", "4i", 0, 0.5, 0.249], ["Zn", "1b", 0, 0, 0.5], ["Fe", "1d", 0.5, 0.5, 0.5], ["O", "2e", 0, 0.5, 0.5], ["O", "2f", 0, 0.5, 0], ["O", "2g", 0, 0, 0.2482], ["O", "2h", 0.5, 0.5, 0.2439]], "relaxed_in": "r²SCAN+U (U = 2.5 eV on Fe)", "starting_structure": "a calculated one from the Materials Project"}, "ground_state": {"method": "r²SCAN+U", "program": "dft", "energy_above_hull_meV_per_atom": 21, "magnetic_order": "antiferromagnetic"}, "notes_on_the_results": {"notes": ["Where the asymmetry is near 1, Vzz's sign and axis say little.", "The remaining notes are on the crystal's structure and ground state.", "The lowest calculated mixture of competing phases rests on the fitted energy of Fe, with which that metal's compounds are usually off by 0.1 eV for each of its atoms, and seldom by over 0.3. Alloys and other metal-rich compounds of Fe are left out in r²SCAN+U, and one of them might lower the mixture.", "The electrons with a U may settle in several states, and this is the lowest that a search found in this cell."]}, "run_times": {"this_property": ["r²SCAN+U single point with electric field gradients (32 atoms, 147 k-points, spin-polarised): 63 s on 16 vCPUs (Intel Xeon)."]}}